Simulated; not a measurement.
{"formula": "YAl", "space_group": "Cmcm", "property": "magnetic moments under pressure", "method": {"name": "r²SCAN, from cells of slightly less and more volume with the shape and atoms relaxed, at 0 K", "program": "dft", "known_error": "In our tests of r²SCAN on three strongly magnetic metals, the net moment's fall with pressure was within 12% of the measured one in two of them, but three times too small in YFe₂, and in 29 crystals whose d ln m/d ln V was 1 or more, another meta-GGA found no magnetic order in half, and typically differed by a factor of two in the rest."}, "caution": "The crystal's structure or ground state is in some doubt; see the notes after the results.", "values": {"log_moment_slope_with_log_volume": -0.8, "hydrostatic_bulk_modulus_GPa": 63.2}, "structure": {"cell": {"a": 4.372, "b": 11.16, "c": 4.193}, "sites": [["Y", "4c", 0, 0.1407, 0.25], ["Al", "4c", 0, 0.4286, 0.25]], "relaxed_in": "r²SCAN", "starting_structure": "a calculated one from the Materials Project"}, "ground_state": {"method": "r²SCAN", "program": "dft", "energy_above_hull_meV_per_atom": 9, "magnetic_order": "ferromagnetic"}, "notes_on_the_results": {"notes": ["With 2% less and more volume (steps of 0.02 in ln V), and the shape and atoms relaxed, in the same magnetic order, the pressure changes by +1.30 and −1.23 GPa, which is a bulk modulus of 63.2 GPa. Each 1% of volume changes a by 0.51%, b by 0.24% and c by 0.25%.", "The integral of the spin density's size, which is 0.18 μB per atom, changes by +1.59% when squeezed and by −1.60% when stretched, so d ln m/d ln V is −0.80. The net moment changes by +0.009 and −0.008 μB per formula unit.", "The remaining notes are on the crystal's structure and ground state.", "The crystal lies 9 meV per atom above another structure of this formula, one built by analogy with a form of TbAl, in space group Pbcm.", "DFT often gives a metal weak moments that the real one lacks, so this one's may not be real."]}, "run_times": {"this_property": ["r²SCAN relaxation in a fixed cell, 8 runs (4 atoms, 2,048 k-points, spin-polarised): from 14 s (1 step) to 22 s (2 steps) on 16 vCPUs (AMD EPYC), summing to 2.6 min."]}}